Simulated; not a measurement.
{"formula": "V2Al3", "space_group": "P4/m", "property": "optical response and colour of a metal", "method": {"name": "r²SCAN", "program": "dft", "known_error": "In our tests on 21 metals, its reflectance near 633 nm missed the measured one by 4 percentage points in the median, but by 19 to 28 in copper, TiN and AuAl₂, and in an earlier test by 38 in VN."}, "notes": ["The spectrum is that of independent particles, without local fields or spin–orbit coupling. The free electrons' damping isn't calculated, but taken as 0.1 eV. The transitions between bands are smeared by 0.1 eV, and their lifetimes, which would smooth peaks and dips, are left out.", "A reflectance is a flat surface's at normal incidence, and the colour is that of its mirror reflection in daylight. They and ε are means over polarisations. The film is free-standing and has that mean ε, and the sunlight is AM1.5G. The sphere is far smaller than the wavelength, and a value for a range is a mean over photon energy.", "The lowest plasmon is taken as the first energy at which ε₁ rises through zero with an ε₂ under 2, or under 5 if that zero is sharp. The strongest peak of energy loss can lie far higher. Over 8 eV ε₁ often grazes zero, so the plasmon can be many eV wide, and another zero could have counted. Its energy hasn't been tested against measurement."], "values": {"unscreened_plasma_energy_of_free_electrons_eV": 3.49, "least_unscreened_plasma_energy_over_polarisations_eV": 3.26, "polarisation_of_plasmon_and_onset": "along c", "lowest_plasmon_eV": 17.61, "interband_onset_eV": null, "reflectance_percent": {"450 nm": 46, "550 nm": 48, "633 nm": 51, "650 nm": 52}, "permittivity_at_633_nm": {"ε1": -0.01, "ε2": 17}, "interband_ε2": {"0.5 eV": 65, "0.75 eV": 48, "1 eV": 34, "1.25 eV": 33, "1.5 eV": 23, "2 eV": 17, "3 eV": 13, "5 eV": 11}, "plasmonic_quality_−ε1/ε2_at_633_nm": 0.0, "colour_CIELAB": {"L*": 75, "a*": 2, "b*": 3, "C*": 3}, "sunlight_absorbed_by_an_opaque_piece_percent": 43, "daylight_through_a_10_nm_film_percent": 28, "width_of_hyperbolic_range_eV": 0.0, "absorption_of_a_small_sphere_in_water_um2_per_um3": {"400 to 700 nm": 16, "700 to 1350 nm": 5.6}, "mean_interband_ε2_from_800_to_2500_nm": 39}, "structure": {"cell": {"a": 6.038, "c": 3.908}, "sites": [["V", "4j", 0.199, 0.3831, 0], ["Al", "1a", 0, 0, 0], ["Al", "1d", 0.5, 0.5, 0.5], ["Al", "4k", 0.1017, 0.6887, 0.5]], "relaxed_in": "r²SCAN", "starting_structure": "a calculated one from the Open Quantum Materials Database"}, "ground_state": {"method": "r²SCAN", "program": "dft", "energy_above_hull_meV_per_atom": 82, "magnetic_order": "none"}, "notes_on_the_results": {"notes": ["The free electrons' plasma energy is 3.49 eV (3.3 across c and 3.9 along c). The plasmon is given for light polarised along c, where the crystal conducts best. That polarisation's ε₁ first rises through zero at 1.04 eV, but with an ε₂ of 25 that is too damped to count as a plasmon. The lowest zero that is sharp, or has little loss, is the plasmon at 17.61 eV.", "Up to 8 eV, the mean ε₂ of the transitions between bands has a local peak of 15 at 5.7 eV. For light polarised along c, the ε₂ of the transitions between bands is already over 1 at 0.3 eV, the lowest energy that is looked at, so no onset is given. A clear window, in which it stays under 1 just above the plasmon, is looked for only where the plasmon lies under 5 eV.", "At 633 nm, by axis, ε is −1.1 + 18i across c and 2.2 + 15i along c. Depending on the polarisation, it reflects 53% across c and 47% along c, a contrast of 6 points.", "Between 0.5 and 5 eV, a small sphere of it in water absorbs with its most prominent peak at 4.58 eV, where its cross-section for each volume is 42 μm² per μm³ and ε is −0.52 + 9.7i for the polarisation that absorbs most. The sphere's plasmon needs ε₁ near −3.5 and a small ε₂.", "From 1.84 eV to 2.30 eV, ε₁ is negative for one polarisation and positive for another, and that is the widest of several such stretches. But to count as hyperbolic it has to be larger in size than ε₂ in both, and no such range is 0.05 eV wide. Within that stretch it comes nearest at 2.08 eV, where ε is −1.4 + 17i across c and 3.4 + 16i along c.", "The remaining notes are on the crystal's structure and ground state.", "Another structure of this formula, one from Alexandria in space group C2/m, lies 14 meV per atom below the crystal."]}, "run_times": {"this_property": ["r²SCAN single point with independent-particle optics (10 atoms, 400 k-points, 200-point k-mesh for the optics, 101 bands, k·p interpolation between the k-points): 52 s on 4 vCPUs (Intel Xeon)."]}}